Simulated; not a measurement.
{"material": "amorphous SiO₂/largely crystalline HfO₂ with an oxide layer of 50% Eu and 50% Zr", "family": "dipole layers between amorphous silica and largely crystalline hafnia", "design": {"dopant": "Zr", "codopant": "Eu", "share": 50}, "added_cations_1e14_per_cm2": {"Eu": 3.63, "Zr": 3.63}, "method": "Learned potentials made this structure. NEP89 quenched the two films, and PET-MAD relaxed them, and then, with every mass set to 25 u, melted the middle of the stack at 5000 K, held it at 3200 K for 4.5 ps, cooled it to 1400 K in 9 ps and then to 100 K, and relaxed it. r²SCAN in VASP at 420 eV (PAW, Γ point, dipole correction) then relaxed it for up to 12 steps, towards 0.12 eV/Å. Atoms tagged 0 stayed where the potentials put them, and those tagged 2 moved as one body. A threshold shift is the vacuum step of a blank, which is the same stack with a layer of HfO₂, less this stack's. The learned potential is poor for open 4f shells, so it melted Y in place of Eu, and only the DFT relaxation tells the two apart. There Eu is trivalent, with its 4f electrons held in the core, so their levels are left out of the gap. Our DFT code has no PAW file of Eu, Gd or Yb with 4f in the core, so VASP calculated these cells. The undoped ones are our DFT code's.", "check_against_measurements": "This method missed its check: for six elements, differences between mean shifts were 0.32 V off, where 0.25 was allowed and predicting no change gives 0.44. That supports a large change's direction, and not its size. The other quantities are unchecked. No measured shift was compared for Eu. No measured shift was compared for Zr.", "limits": "There is no silicon channel, gate metal or fixed charge, and the layer was put at the interface by hand. The potentials have no explicit long-range electrostatics. PET-MAD's energies favour large dipoles more than r²SCAN's do, so it probably exaggerates differences between layers. The slab's free faces can set its gap. The melt's height is fixed by an assumed volume for each oxide, which the added thickness mostly repeats.", "note": "This is one small glass. Its step scatters from glass to glass by 0.6 to 1.2 V, depending on the layer, so only the mean of many is a prediction. A state's shares are of its weight inside VASP's PAW spheres, and another division would give other shares.", "zero_of_the_shifts": "The blank only adds HfO₂ to HfO₂, which should shift nothing, yet its vacuum step lies 0.26 ± 0.05 V from that of the stack with no layer, for an unknown cause. So the zero of these shifts is unsure by about that much, and those from the blank were mostly more negative than the measured ones.", "threshold_shift_of_all_cells_V": {"mean": -0.274, "standard_error": 0.07, "cells": 127, "mean_from_the_stack_with_no_layer": -0.013}, "r2SCAN": {"vacuum_step_hafnia_less_silica_eV": -0.685, "slab_gap_eV": 4.012, "highest_filled_state_shares": {"O": 0.89, "Si": 0.0, "Hf": 0.11, "Zr": 0.0, "Eu": 0.0}, "lowest_empty_state_shares": {"O": 0.13, "Si": 0.0, "Hf": 0.06, "Zr": 0.78, "Eu": 0.02}, "threshold_shift_V": -0.933, "largest_force_left_eV_per_angstrom": 0.099, "dopants": {"Eu": {"effective_coordination_number": 4.99, "oxygen_bond_angstrom": 2.29, "share_of_its_oxygens_on_Si": 0.43, "share_of_its_oxygens_on_Hf": 0.62}, "Zr": {"effective_coordination_number": 5.76, "oxygen_bond_angstrom": 2.117, "share_of_its_oxygens_on_Si": 0.45, "share_of_its_oxygens_on_Hf": 0.65}}, "Si_O_Si_bridges": 40, "oxygens_on_one_Si": 16, "O_O_bonds": 0}, "structure_from_the_learned_potentials": {"cell_angstrom": [10.5, 10.5, 30.0], "elements": "O O O O O O Si Si O Si Si O Si Si O O O Si O O O O O Si O Si O O O O O O Si O O Si Si Si O Si O O O O Si O O O Si O O Si Si Si O Si O O O Si O Si O O O Si O O O Si O O O Hf O Hf O O Hf O O O O O Hf Hf O O O O O O Hf O Hf O O O O Hf O O O O O O Hf Hf Hf Hf O O Hf O O O Hf Hf O O O Hf O O O Hf Hf Hf O Hf O O O Hf Hf O O Hf O O O O O Hf O O O O O O Zr Eu Zr O Eu Zr Eu O O O O O Zr Eu O O", "tags": "0100101101011100000011111000011001011101100101010000111000100011111111112112211222121222121121121111222111121211222221222121222221211211121121111111111111111111111111", "positions_angstrom": [[6.141, 8.973, 7.768], [3.412, 4.424, 13.66], [9.391, 1.949, 9.528], [10.166, 5.298, 6.722], [0.94, 7.73, 10.31], [6.963, 2.756, 8.88], [8.334, 3.211, 9.643], [2.729, 6.587, 16.93], [1.742, 6.793, 5.95], [4.2, 8.702, 10.959], [8.683, 5.002, 7.328], [8.832, 0.29, 11.55], [7.303, 2.805, 12.452], [5.331, 1.448, 15.138], [5.403, 3.307, 6.923], [3.148, 7.397, 8.127], [1.824, 9.548, 8.451], [3.17, 6.574, 6.722], [3.683, 3.306, 8.9], [4.172, 9.455, 9.517], [7.601, 7.895, 12.82], [8.535, 2.187, 13.359], [0.415, 7.884, 12.96], [3.658, 3.251, 10.568], [4.706, 7.187, 10.698], [0.199, 6.823, 6.472], [8.494, 9.266, 7.044], [4.538, 7.1, 5.994], [6.724, 8.22, 5.473], [4.053, 1.752, 11.11], [1.974, 6.049, 12.084], [7.877, 6.436, 7.107], [0.592, 8.653, 9.038], [2.274, 3.593, 11.38], [10.077, 9.801, 9.521], [9.036, 0.407, 9.972], [1.491, 7.589, 11.831], [7.646, 8.628, 14.274], [7.638, 0.006, 9.282], [7.173, 6.307, 12.698], [5.073, 9.783, 11.823], [3.407, 5.007, 6.974], [8.854, 4.558, 8.901], [0.895, 4.315, 13.791], [5.357, 8.448, 6.411], [6.49, 3.562, 13.642], [4.016, 9.436, 6.753], [6.485, 1.564, 11.837], [8.147, 7.855, 6.262], [7.968, 3.675, 6.642], [6.979, 1.038, 6.935], [7.304, 10.127, 7.756], [5.045, 0.892, 12.067], [5.41, 5.748, 10.405], [8.336, 10.098, 14.072], [4.506, 4.257, 7.889], [0.11, 7.644, 7.874], [5.345, 5.358, 8.803], [8.384, 5.456, 13.382], [3.329, 9.028, 8.201], [9.567, 7.525, 5.494], [6.842, 2.643, 7.27], [7.99, 3.527, 11.189], [2.526, 6.016, 18.485], [6.197, 8.642, 15.013], [9.096, 0.647, 13.075], [4.703, 4.422, 11.064], [4.677, 2.856, 15.643], [6.856, 5.938, 11.123], [2.131, 4.566, 12.704], [2.841, 8.548, 11.855], [4.769, 1.001, 13.672], [10.439, 3.688, 24.526], [5.303, 6.63, 20.36], [8.874, 8.287, 19.42], [10.437, 10.378, 23.0], [5.188, 9.26, 22.713], [6.791, 2.589, 20.189], [6.999, 4.08, 18.78], [5.187, 6.538, 22.514], [5.188, 4.008, 22.704], [6.936, 3.688, 24.523], [5.128, 10.494, 18.924], [8.687, 9.263, 22.707], [5.152, 1.418, 20.353], [6.937, 5.126, 22.994], [10.44, 6.494, 24.465], [10.435, 1.244, 24.477], [10.08, 10.26, 16.708], [1.687, 9.258, 22.708], [3.361, 2.641, 20.529], [3.413, 0.026, 20.855], [1.687, 7.786, 24.097], [3.669, 7.861, 20.58], [5.01, 4.816, 14.723], [8.688, 4.013, 22.711], [8.546, 7.714, 15.306], [3.365, 5.347, 20.851], [1.95, 1.924, 15.615], [6.937, 9.29, 19.384], [5.195, 1.287, 22.516], [8.688, 6.54, 22.511], [3.434, 8.934, 24.527], [0.074, 0.154, 20.826], [4.714, 2.609, 18.442], [7.696, 6.042, 18.448], [0.774, 0.374, 15.209], [1.688, 2.539, 24.102], [8.544, 6.414, 20.284], [5.187, 7.787, 24.1], [0.372, 2.76, 20.369], [3.022, 8.213, 17.171], [10.44, 5.124, 22.994], [3.438, 6.491, 24.469], [1.692, 6.535, 22.511], [10.436, 8.935, 24.524], [3.437, 10.372, 22.999], [3.539, 9.184, 19.092], [6.937, 6.494, 24.468], [6.938, 8.936, 24.526], [8.689, 1.293, 22.516], [1.731, 1.366, 20.477], [1.689, 4.006, 22.707], [2.085, 9.532, 14.891], [3.439, 3.685, 24.524], [3.438, 5.124, 22.994], [8.687, 7.79, 24.096], [5.189, 2.54, 24.098], [3.44, 1.243, 24.468], [8.953, 2.215, 20.475], [1.684, 1.286, 22.519], [5.176, 5.156, 18.875], [2.267, 3.51, 17.534], [6.938, 10.378, 23.001], [8.34, 0.877, 16.913], [7.46, 9.629, 17.431], [8.765, 4.084, 19.732], [8.688, 2.54, 24.103], [6.847, 5.277, 20.896], [1.536, 8.465, 19.434], [6.942, 1.246, 24.476], [2.267, 0.545, 18.502], [6.797, 0.093, 20.892], [1.835, 6.764, 20.402], [6.918, 1.435, 15.422], [0.013, 5.978, 20.697], [4.515, 0.365, 16.102], [9.79, 2.225, 15.807], [5.76, 6.187, 13.514], [0.146, 0.655, 13.394], [0.874, 3.762, 15.811], [3.994, 8.858, 15.21], [3.463, 4.154, 19.139], [6.887, 7.775, 20.744], [10.35, 9.659, 18.846], [8.043, 3.602, 15.334], [10.124, 6.445, 14.34], [8.83, 0.972, 18.89], [7.704, 2.911, 17.289], [1.489, 5.989, 16.047], [9.617, 4.762, 15.829], [6.708, 5.039, 15.971], [3.358, 1.748, 17.173], [6.892, 7.172, 16.788], [4.12, 6.258, 16.042], [5.422, 7.984, 18.642]]}, "structure_after_r2SCAN": {"cell_angstrom": [10.5, 10.5, 30.0], "elements": "O O O O O O Si Si O Si Si O Si Si O O O Si O O O O O Si O Si O O O O O O Si O O Si Si Si O Si O O O O Si O O O Si O O Si Si Si O Si O O O Si O Si O O O Si O O O Si O O O Hf O Hf O O Hf O O O O O Hf Hf O O O O O O Hf O Hf O O O O Hf O O O O O O Hf Hf Hf Hf O O Hf O O O Hf Hf O O O Hf O O O Hf Hf Hf O Hf O O O Hf Hf O O Hf O O O O O Hf O O O O O O Zr Eu Zr O Eu Zr Eu O O O O O Zr Eu O O", "tags": "0100101101011100000011111000011001011101100101010000111000100011111111112112211222121222121121121111222111121211222221222121222221211211121121111111111111111111111111", "positions_angstrom": [[6.141, 8.973, 7.768], [3.596, 4.578, 13.598], [9.391, 1.949, 9.528], [10.166, 5.298, 6.722], [1.025, 7.75, 10.297], [6.963, 2.756, 8.88], [8.348, 3.21, 9.626], [3.063, 6.656, 16.814], [1.742, 6.793, 5.95], [4.29, 8.686, 10.938], [8.683, 5.002, 7.328], [8.851, 0.265, 11.527], [7.403, 2.802, 12.39], [5.59, 1.435, 15.065], [5.403, 3.307, 6.923], [3.148, 7.397, 8.127], [1.824, 9.548, 8.451], [3.17, 6.574, 6.722], [3.683, 3.306, 8.9], [4.172, 9.455, 9.517], [7.856, 7.912, 12.755], [8.667, 2.212, 13.259], [0.48, 8.123, 12.913], [3.743, 3.251, 10.568], [4.792, 7.173, 10.682], [0.199, 6.823, 6.472], [8.494, 9.266, 7.044], [4.538, 7.1, 5.994], [6.724, 8.22, 5.473], [4.119, 1.747, 11.112], [1.907, 6.118, 12.196], [7.877, 6.436, 7.107], [0.592, 8.653, 9.038], [2.385, 3.669, 11.377], [10.077, 9.801, 9.521], [9.04, 0.406, 9.958], [1.546, 7.68, 11.833], [7.943, 8.683, 14.201], [7.638, 0.006, 9.282], [7.373, 6.335, 12.664], [5.193, 9.768, 11.764], [3.407, 5.007, 6.974], [8.854, 4.558, 8.901], [1.073, 4.274, 13.799], [5.357, 8.448, 6.411], [6.619, 3.58, 13.558], [4.016, 9.436, 6.753], [6.586, 1.583, 11.731], [8.147, 7.855, 6.262], [7.968, 3.675, 6.642], [6.979, 1.038, 6.935], [7.304, 10.127, 7.756], [5.169, 0.882, 12.004], [5.512, 5.738, 10.403], [8.704, 10.131, 14.046], [4.506, 4.257, 7.889], [0.11, 7.644, 7.874], [5.345, 5.358, 8.803], [8.566, 5.439, 13.34], [3.329, 9.028, 8.201], [9.567, 7.525, 5.494], [6.842, 2.643, 7.27], [8.053, 3.578, 11.153], [2.926, 6.074, 18.356], [6.482, 8.791, 14.88], [9.31, 0.705, 12.976], [4.842, 4.384, 11.046], [4.891, 2.851, 15.494], [6.967, 5.971, 11.096], [2.259, 4.615, 12.716], [2.963, 8.528, 11.869], [4.979, 0.942, 13.62], [10.902, 3.771, 24.342], [5.736, 6.672, 20.208], [9.304, 8.346, 19.299], [10.901, 10.461, 22.817], [5.651, 9.343, 22.53], [7.2, 2.666, 19.967], [7.452, 4.17, 18.607], [5.65, 6.621, 22.331], [5.652, 4.091, 22.521], [7.399, 3.772, 24.34], [5.569, 10.515, 18.825], [9.151, 9.346, 22.524], [5.59, 1.487, 20.183], [7.401, 5.21, 22.811], [10.903, 6.577, 24.282], [10.899, 1.328, 24.294], [10.41, 10.344, 16.482], [2.15, 9.341, 22.525], [3.798, 2.705, 20.407], [3.85, 0.096, 20.688], [2.15, 7.869, 23.914], [4.109, 7.912, 20.437], [5.23, 4.792, 14.662], [9.152, 4.096, 22.528], [8.773, 7.72, 15.23], [3.825, 5.414, 20.688], [2.177, 2.007, 15.507], [7.354, 9.335, 19.258], [5.659, 1.37, 22.333], [9.151, 6.624, 22.328], [3.898, 9.017, 24.344], [0.518, 0.238, 20.672], [5.002, 2.595, 18.267], [8.1, 6.133, 18.29], [0.993, 0.514, 14.96], [2.151, 2.622, 23.919], [8.993, 6.495, 20.106], [5.65, 7.87, 23.917], [0.801, 2.828, 20.207], [3.374, 8.279, 16.988], [10.903, 5.208, 22.811], [3.902, 6.575, 24.286], [2.155, 6.618, 22.328], [10.899, 9.018, 24.341], [3.901, 10.455, 22.816], [3.964, 9.234, 18.973], [7.4, 6.578, 24.285], [7.401, 9.019, 24.343], [9.152, 1.376, 22.333], [2.16, 1.446, 20.329], [2.153, 4.089, 22.524], [2.314, 9.701, 14.674], [3.902, 3.769, 24.341], [3.902, 5.207, 22.811], [9.15, 7.874, 23.913], [5.652, 2.624, 23.915], [3.904, 1.327, 24.286], [9.392, 2.285, 20.294], [2.147, 1.369, 22.336], [5.601, 5.192, 18.714], [2.571, 3.573, 17.45], [7.401, 10.462, 22.818], [8.675, 0.931, 16.77], [7.843, 9.714, 17.334], [9.218, 4.136, 19.509], [9.151, 2.623, 23.92], [7.308, 5.344, 20.717], [1.99, 8.51, 19.302], [7.405, 1.329, 24.293], [2.616, 0.578, 18.391], [7.286, 0.19, 20.715], [2.277, 6.825, 20.254], [7.172, 1.455, 15.315], [0.456, 6.041, 20.537], [4.768, 0.37, 16.033], [10.049, 2.277, 15.61], [5.987, 6.238, 13.525], [0.378, 0.846, 13.132], [1.115, 3.815, 15.819], [4.237, 8.919, 14.912], [3.877, 4.198, 18.992], [7.311, 7.83, 20.587], [10.795, 9.73, 18.633], [8.327, 3.646, 15.192], [10.399, 6.485, 14.272], [9.302, 1.096, 18.692], [8.043, 2.935, 17.134], [1.8, 6.073, 15.949], [9.854, 4.813, 15.809], [6.915, 4.969, 15.902], [3.594, 1.786, 17.033], [6.998, 7.14, 16.663], [4.451, 6.244, 15.975], [5.794, 8.022, 18.518]]}, "run_times": ["melt and quench of 2 cells with the learned potential PET-MAD, 64 runs (166 atoms): 3,130 to 5,239 s each on 4 vCPUs (AMD EPYC, Intel Xeon).", "r²SCAN relaxation in VASP, 128 runs (166 atoms): 823 to 12,157 s each on 16 vCPUs (AMD EPYC, Intel Xeon).", "HSE06 single point in VASP, 4 runs (166 atoms): 1,653 to 2,322 s each on 16 vCPUs (AMD EPYC, Intel Xeon)."]}